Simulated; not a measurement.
{"formula": "Sc4Co2IrCu", "space_group": "R-3m", "property": "Mössbauer parameters", "of": {"nucleus": "193Ir"}, "method": {"name": "r²SCAN", "program": "dft", "known_error": "These runs use the DFT code's usual PAW data, as the ground state did."}, "notes": ["The hyperfine field rests on the calculated magnetic order, leaves out its orbital and dipolar parts, which can be as large, and isn't given as a value. It has hardly been tested at this nucleus, and may be several times off.", "Spin–orbit coupling is left out, which can move the gradients at and beside Ir. In our tests it moved some heavy elements' by next to nothing, and Bi's in Bi₂Se₃ by over half.", "The gradients are those of the magnetic state, whose order, uneven filling of the orbitals or slight distortion can give a site a gradient or an asymmetry that the structure's symmetry forbids.", "Where the asymmetry is near 1, the signs and Vzz's axis say little.", "The remaining notes are on the crystal's structure and ground state.", "r²SCAN puts the magnetic metals Cr, Fe and Co too low in energy beside many of their compounds, so one that has been made can seem unstable, most of all where that element is among its competing phases.", "r²SCAN can give a metal moments that are too large, or that the real one lacks, and can choose the wrong order."], "values": {"sites": {"Ir": {"isomer_shift_mm_per_s": 2.03, "quadrupole_splitting_mm_per_s": 0.41, "Vzz_1e21_V_per_m2": 2.36, "asymmetry": 0.89, "Vzz_axis": "at 24° to its shortest bond (to Sc)", "contact_hyperfine_field_T": null}}}, "structure": {"cell": {"a": 4.521, "c": 22.203}, "sites": [["Sc", "6c", 0, 0, 0.1233], ["Sc", "6c", 0, 0, 0.3737], ["Co", "6c", 0, 0, 0.25], ["Ir", "3a", 0, 0, 0], ["Cu", "3b", 0, 0, 0.5]], "relaxed_in": "r²SCAN", "starting_structure": "a calculated one from the Alexandria database"}, "ground_state": {"method": "r²SCAN", "program": "dft", "energy_above_hull_meV_per_atom": 21, "magnetic_order": "antiferromagnetic"}, "notes_on_the_results": {"notes": ["The parameters are for atoms at rest. Velocities are for the γ ray of 73 keV. The splitting has the sign of eQVzz, for the ground level's tabulated quadrupole moment Q of +751 mb (Stone, IAEA, INDC(NDS)-0833, 2021).", "At Ir, a coarser mesh of k-points changes the quadrupole splitting by 0.04 mm/s.", "At Ir the calculation gives a contact hyperfine field of size 29.7 T.", "By Löwdin's projections in the DFT code, Ir's d orbitals hold 8.14 electrons, and dxy + dx²−y² − (dxz + dyz)/2 − dz² is +0.02, with z along the axis of Vzz. These counts move charge from anions to cations, so they compare only between sites with like neighbours, and to about 0.03 electron. A positive imbalance makes Vzz more positive, but uneven p orbitals, which aren't counted, often outweigh it.", "The isomer shift is against Ir metal, from the density at the nucleus by a straight line that is fitted to the measured shifts of 7 sites. So few sites make the known error itself unsure, and five of them are complex ions, which we calculated in salts of our own choice."]}, "run_times": {"this_property": ["r²SCAN single point with electric field gradients (16 atoms, 686 k-points, spin-polarised): 1.9 min on 16 vCPUs (Intel Xeon).", "r²SCAN single point with electric field gradients on a coarser k-mesh as a check (16 atoms, 336 k-points, spin-polarised): 65 s on 16 vCPUs (Intel Xeon).", "r²SCAN single point (16 atoms, 336 k-points, spin-polarised): 65 s on 16 vCPUs (AMD EPYC).", "Together these used 66 vCPU-minutes."]}}